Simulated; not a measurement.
{"formula": "Cs2PdI2Br4", "space_group": "I4/mmm", "property": "Seebeck coefficient against doping and temperature", "of": {"carriers": "electrons"}, "method": {"name": "Boltzmann equation at a constant relaxation time, on HSE06's bands with spin–orbit coupling, as our own script fitted them to its levels and r²SCAN's", "program": "The DFT code and BoltzTraP2 26.3.1", "known_error": "In our tests on 16 doped crystals with gaps under 1 eV in r²SCAN, it missed 66 measured coefficients by 20 μV/K in the median, and nine in ten by under 70."}, "notes": ["BoltzTraP2 interpolated the bands from 306 k-points that symmetry leaves distinct, and misses further points near the edges by about 1 meV.", "Each mass is that of one parabolic band with as many electrons and the same conductivity or Seebeck coefficient. Those are of the electrons alone, and count the undoped crystal's own among them.", "While one sign of carrier conducts, the coefficient depends on how the relaxation time changes with energy, and not on its length. The second set of values has scattering in proportion to the density of states, which in doped crystals missed measurements by more, nearly always falling short, and sometimes had the wrong sign.", "Doping only moves the Fermi level in the static crystal's bands, which is crude at 10²¹ per cm³. Phonon drag and polarons are left out, and whether the crystal can be so doped or so heated isn't calculated.", "The remaining notes are on the crystal's structure and ground state.", "With spin–orbit coupling a gap in r²SCAN+rVV10 is usually too narrow, so it needn't be nearer the real one than the gap without."], "caution": "Some of these results are doubtful; see the notes after them.", "structure": {"cell": {"a": 8.414, "c": 8.889}, "sites": [["Cs", "4d", 0, 0.5, 0.25], ["Pd", "2a", 0, 0, 0], ["I", "4e", 0, 0, 0.3382], ["Br", "8h", 0.2066, 0.2066, 0]], "relaxed_in": "r²SCAN+rVV10", "starting_structure": "a measured one from the Crystallography Open Database"}, "values": {"net_doping_per_cm3": [1e+18, 1e+19, 1e+20, 1e+21], "seebeck_coefficient_microvolt_per_K": {"300 K": [-442, -250, -102, -27], "600 K": [-555, -360, -184, -49], "900 K": [-604, -422, -234, -65]}, "seebeck_coefficient_with_scattering_by_density_of_states_microvolt_per_K": {"300 K": [-378, -190, -46, -36], "600 K": [-476, -280, -112, -65], "900 K": [-539, -350, -173, -81]}, "seebeck_coefficient_by_axis_microvolt_per_K": {"a": {"300 K": [-424, -231, -77, 15], "600 K": [-513, -316, -136, 16], "900 K": [-466, -362, -172, 9]}, "c": {"300 K": [-443, -252, -104, -28], "600 K": [-558, -363, -187, -50], "900 K": [-612, -425, -237, -66]}}, "conductivity_over_relaxation_time_1e18_per_ohm_m_s": {"300 K": [0.12, 1.2, 11, 95], "600 K": [0.11, 1.1, 11, 93], "900 K": [0.11, 1.1, 10, 91]}, "conductivity_over_relaxation_time_by_axis_1e18_per_ohm_m_s": {"a": {"300 K": [0.015, 0.14, 1.1, 2.7], "600 K": [0.011, 0.11, 0.88, 2.5], "900 K": [0.0091, 0.08, 0.69, 2.3]}, "c": {"300 K": [0.33, 3.3, 32, 280], "600 K": [0.32, 3.2, 31, 270], "900 K": [0.32, 3.0, 30, 270]}}, "undoped_seebeck_coefficient_microvolt_per_K": {"600 K": -710, "900 K": -529}, "undoped_seebeck_coefficient_with_scattering_by_density_of_states_microvolt_per_K": {"600 K": -838, "900 K": -604}, "undoped_seebeck_coefficient_by_axis_microvolt_per_K": {"a": {"600 K": 227, "900 K": 191}, "c": {"600 K": -852, "900 K": -614}}, "undoped_conductivity_over_relaxation_time_1e18_per_ohm_m_s": {"600 K": 0.0005, "900 K": 0.028}, "undoped_conductivity_over_relaxation_time_by_axis_1e18_per_ohm_m_s": {"a": {"600 K": 9.8e-05, "900 K": 0.0044}, "c": {"600 K": 0.0013, "900 K": 0.074}}, "undoped_carriers_of_each_sign_per_cm3": {"600 K": 3700000000000000.0, "900 K": 2.2e+17}, "fermi_level_above_the_conduction_band_bottom_eV": {"300 K": [-0.06, 0.0, 0.11, 0.37], "600 K": [-0.19, -0.07, 0.08, 0.37], "900 K": [-0.34, -0.17, 0.03, 0.37]}, "conductivity_mass_in_electron_masses": {"300 K": [0.23, 0.23, 0.25, 0.3], "600 K": [0.25, 0.25, 0.26, 0.3], "900 K": [0.26, 0.26, 0.27, 0.31]}, "seebeck_mass_in_electron_masses": {"300 K": [0.67, 0.68, 0.8, 0.9], "600 K": [0.81, 0.82, 0.9, 0.82], "900 K": [0.89, 0.89, 0.92, 0.74]}, "highest_power_factor_over_relaxation_time_1e10_W_per_m_K2_s": {"300 K": 16, "600 K": 45, "900 K": 71}, "doping_at_that_power_factor_per_cm3": {"300 K": 4e+20, "600 K": 3e+20, "900 K": 3e+20}, "seebeck_coefficient_at_that_power_factor_microvolt_per_K": {"300 K": -64, "600 K": -118, "900 K": -150}, "with_a_coefficient_of_at_least_100_microvolt_per_K": {"highest_power_factor_over_relaxation_time_1e10_W_per_m_K2_s": {"300 K": 12}, "doping_at_that_power_factor_per_cm3": {"300 K": 1e+20}, "seebeck_coefficient_at_that_power_factor_microvolt_per_K": {"300 K": -101}}, "gap_of_these_bands_eV": 1.02}, "ground_state": {"method": "r²SCAN+rVV10", "program": "dft", "energy_above_hull_meV_per_atom": 0, "magnetic_order": "none"}, "notes_on_the_results": {"notes": ["The bands are r²SCAN's, corrected by a fit to HSE06's own levels at 36 k-points. Near the edges the fit misses a point that is left out of it by about 8 meV, on average.", "The bands have a gap of 1.02 eV, against a gap of 0.45 eV in r²SCAN with spin–orbit coupling.", "Within 0.3 eV of their bottom, the conduction bands have minima at the zone-boundary point k = (0, 0, 1) (one valley). Here k is in the reciprocal axes of the conventional cell. Valleys with a barrier of under 15 meV between them count as one.", "The undoped crystal's own electrons and holes change the coefficient by 10 μV/K or more up to 10¹⁸ per cm³ at 900 K, and the second set's often at heavier doping and lower temperature too. Those values hang on the gap, and on giving electrons and holes the same relaxation time.", "The undoped values hang on the gap, and the coefficient above all on the assumption that electrons and holes have the same relaxation time. At 600 K they hold only for a perfect crystal, since a real one's defects can outnumber so few carriers. At 300 K the gap is too wide for the sums to give them.", "The values without an axis are for grains of all orientations side by side. It can conduct under 5% as well in the plane of a and b as it does at best, so the coefficient there is of little use, and a few carriers of the other sign can set it.", "The highest power factor is sought among the dopings of 10¹⁷ to 10²¹ per cm³ that give the coefficient the carriers' own sign, and leave the Fermi level within 0.5 eV of the gap. At 300 K its coefficient is under 100 μV/K in size, so the carriers' own conduction of heat would leave a poor thermoelectric.", "The remaining notes are on the crystal's structure and ground state.", "In our tests on compounds of Rh, Ir, Pd, Pt or Au with oxygen or a halogen, so narrow a gap in r²SCAN+rVV10 was typically 45 to 65% narrower than HSE06's, which may itself be too wide."]}, "run_times": {"this_property": ["r²SCAN single point, 2 runs (9 atoms): 5 s (3×3×3 k-mesh) and 8 s (5×5×5 k-mesh) on 4 vCPUs (AMD EPYC).", "r²SCAN single point with band energies, 2 runs (9 atoms, 72 k-points): 9 s (bands at 10 k-points) and 20 s (bands at 57 k-points) on 4 vCPUs (AMD EPYC).", "r²SCAN+SOC single point with band energies, 7 runs (9 atoms, 4×4×4 k-mesh): from 11 s (bands at 18 k-points) to 39 s (bands at 94 k-points) on 16 vCPUs (AMD EPYC), summing to 2.8 min.", "Gaussian-process model of a hybrid's correction to the bands, 3 runs: 1 to 2 s each on 4 vCPUs (AMD EPYC), summing to 4 s.", "HSE06+SOC single point with band energies, 2 runs (9 atoms, 16 k-points, light settings): 68 s (bands at 13 k-points) and 88 s (bands at 18 k-points) on 16 vCPUs (AMD EPYC).", "BoltzTraP2, band interpolation and Boltzmann transport (9 atoms, 7 bands, 306 irreducible k-points): 7 s on 4 vCPUs (AMD EPYC).", "BoltzTraP2, band interpolation and search for valleys (9 atoms, 7 bands, 306 irreducible k-points): 6 s on 4 vCPUs (AMD EPYC).", "Together these used 90 vCPU-minutes."]}}